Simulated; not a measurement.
{"formula": "Mg2B2O5", "space_group": "P1", "property": "relaxed structure and formation energy", "method": {"name": "r²SCAN", "program": "our DFT code", "known_error": "On oxides and halides in our tests, it missed measured formation enthalpies by 0.07 eV per atom and volumes by 1% on average. Its competing phases and elements may have used any of our builds. Put on one zero, their energies agreed within 0.13 meV per atom in nine of ten, but about one magnetic run in fifty ended in another state."}, "notes": ["A learned potential took the relaxation's first steps, and DFT finished it. No distortion of lower symmetry was looked for, except any that an order of spins or orbitals brings, so the crystal may be unstable against one.", "The hull is built from a list of measured and predicted phases of these elements, in the same method. Most of those were relaxed by a learned potential and then loosely by DFT, which in a few left the potential's cell as it was.", "A label such as Mg1 counts that element's sites, in the structure's order.", "The formation energy is relative to hcp Mg, α-rhombohedral B and O₂ molecules.", "The gap in r²SCAN is typically 20 to 30% too narrow, by our tests."], "caution": "Some of these results are doubtful; see the notes after them.", "structure": {"cell": {"a": 3.074, "b": 4.927, "c": 6.359, "alpha": 67.92, "beta": 86.48, "gamma": 87.74}, "sites": [["Mg", "1a", 0, 0, 0], ["Mg", "1a", 0.5034, 0.4881, 0.6033], ["B", "1a", 0.5772, 0.4275, 0.0997], ["B", "1a", 0.9459, 0.0459, 0.4913], ["O", "1a", 0.0179, 0.1818, 0.6368], ["O", "1a", 0.4704, 0.3196, 0.9408], ["O", "1a", 0.512, 0.7033, 0.093], ["O", "1a", 0.7994, 0.2089, 0.2742], ["O", "1a", 1.0007, 0.7581, 0.539]], "relaxed_in": "r²SCAN", "before_relaxation": {"source": "a calculated one from the Alexandria database", "space_group": "P1", "cell": {"a": 3.109, "b": 4.971, "c": 6.483, "alpha": 68.11, "beta": 87.58, "gamma": 87.79}, "sites": [["Mg", "1a", 0, 0, 0], ["Mg", "1a", 0.4912, 0.4943, 0.613], ["B", "1a", 0.5798, 0.4282, 0.1032], ["B", "1a", 0.9376, 0.0532, 0.4944], ["O", "1a", 0.0039, 0.1901, 0.6391], ["O", "1a", 0.4717, 0.3177, 0.9463], ["O", "1a", 0.5132, 0.7055, 0.0918], ["O", "1a", 0.8081, 0.2136, 0.2759], ["O", "1a", 0.9871, 0.7641, 0.5469]]}}, "values": {"formation_energy_eV_per_atom": -2.776, "energy_above_hull_meV_per_atom": 74, "cohesive_energy_eV_per_atom": 6.11, "band_gap_eV": 5.38, "gap_is_direct": false, "least_direct_gap_eV": 5.77, "density_g_per_cm3": 2.8, "volume_Å3_per_atom": 9.89, "magnetic_order": "none", "dimensions_of_bonding": 3, "is_polar": true, "nearest_neighbours_Å": {"B–O": 1.34, "Mg–O": 1.96}, "neighbours": {"Mg1": "6 O at 2.04 to 2.38 Å", "Mg2": "5 O (1 at 1.96, 2 at 1.99 and 2 at 2.11 Å) [MgO₅ square pyramid]", "B1 and B2": "3 O at 1.34 to 1.41 Å", "O1 and O2": "1 B at 1.36 to 1.37 Å and 3 Mg at 1.99 to 2.17 Å", "O3 and O5": "1 B at 1.34 to 1.35 Å and 2 Mg at 1.96 to 2.06 Å", "O4": "2 B at 1.40 and 1.41 Å (160° apart) and 1 Mg at 2.38 Å"}, "shortest_distances_of_other_pairs_Å": {"Mg–Mg": 3.07}, "lowest_mixture_of_other_formulas": [{"formula": "Mg3(BO3)2", "space_group": "Pnnm", "share_of_atoms": 0.733, "formation_energy_eV_per_atom": -2.884, "structure_is_from": "the Materials Project"}, {"formula": "MgB4O7", "space_group": "Pbca", "share_of_atoms": 0.267, "formation_energy_eV_per_atom": -2.694, "structure_is_from": "the Materials Project"}], "energy_above_that_mixture_meV_per_atom": 57}, "measured": ["Measured on Mg2B2O5 (suanite, P21/c): density 2.91 g/cm³ (measured specific gravity).", "Measured on Mg2B2O5 (phase not stated): density 2.91 g/cm³ (single crystal, whiskers).", "Measured on Mg2B2O5 (suanite, P21/c): density 2.91 g/cm³ (calculated from X-ray cell).", "Measured on Mg2B2O5 (P-1): volume 9.52 Å³/atom (296 K, diffraction).", "Measured on Mg2B2O5 (P-1): volume 9.57 Å³/atom (diffraction)."], "repeats": [{"of": "relaxation and ground state", "report": ["VASP relaxed Mg₂B₂O₅ again in r²SCAN, from our DFT code's structure but with its own starting spins, with VASP's own PAW files and energies of the elements. Our DFT code's values are in brackets.", "It has space group P1, with a = 3.067 Å (3.074 Å), b = 4.916 Å (4.927 Å), c = 6.356 Å (6.359 Å), α = 67.95° (67.92°), β = 86.59° (86.48°), γ = 87.75° (87.74°), and no atom shifted by more than 0.013 Å within the cell.", "Formation energy: −2.783 eV per atom (−2.776).", "Volume: 9.85 Å³ per atom (9.89).", "Gap: 5.39 eV (5.38)."], "run_times": {"this_calculation": ["The learned potential PET-OMat, finite-difference Hessian to precondition DFT's relaxation (9 atoms): 14 s on 4 vCPUs (Intel Xeon)."]}}], "notes_on_the_results": {"notes": ["Through its 6 O, Mg1 shares edges with 4 Mg and 1 B, and corners with 5 B. Through its 5 O, Mg2 shares edges with 4 Mg, and corners with 5 B. Through its 3 O, B1 shares an edge with 1 Mg, and corners with 4 Mg and 1 B (B–O–B 160°). Through its 3 O, B2 shares corners with 6 Mg and 1 B (B–O–B 160°).", "The crystal lies 74 meV per atom above another structure of this formula, a measured one (COD 2004240) in space group P2_1/c. That structure has a formation energy of −2.850 eV per atom and 9.5 Å³ per atom, and is listed with 36 atoms in its primitive cell. On its own mesh of k-points, that structure's gap is 6.1 eV in r²SCAN.", "No moments survive from a start with parallel spins.", "The band gap is indirect, from the zone-boundary point k = (0, 0, 0.5) to Γ. The least direct gap lies at Γ. Here k is in the reciprocal axes of the conventional cell."]}, "run_times": {"relaxation_and_ground_state": ["The learned potential PET-MAD, first guess at the structure, which DFT may not use (9 atoms): 12 s on 4 vCPUs (AMD EPYC).", "Our DFT code, r²SCAN single point (9 atoms, 112 k-points, spin-polarised): 9 s on 4 vCPUs (Intel Xeon).", "Our DFT code, r²SCAN single point (9 atoms, 420 k-points): 7 s on 16 vCPUs (AMD EPYC).", "Our DFT code, r²SCAN relaxation (9 atoms, 112 k-points, 7 steps): 6 s on 16 vCPUs (Intel Xeon).", "Our DFT code, r²SCAN single point with band energies (9 atoms, 112 k-points, bands at 380 k-points): 13 s on 16 vCPUs (Intel Xeon).", "Our DFT code, r²SCAN single point with band energies (9 atoms, 112 k-points, bands at 14 k-points): 7 s on 4 vCPUs (Intel Xeon).", "Together these used 8.8 vCPU-minutes."]}}